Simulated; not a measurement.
{"formula": "Y2In3Al3", "space_group": "Pmmm", "property": "plasma frequency and Fermi velocity", "method": {"name": "r²SCAN", "program": "The DFT code and BoltzTraP2 26.3.1", "known_error": "In our tests on 28 metals, its plasma frequencies missed the measured ones by 13% in the median and were mostly too high, most of all in the magnets Fe and FeSn, at 1.7 and 2.6 times the measured."}, "notes": ["BoltzTraP2 interpolated the bands from 512 irreducible k-points. The sums over the Fermi surface are at 300 K, without spin–orbit coupling. The plasma frequency is Drude's, unscreened. All electrons are taken to have one mean free path λ, which isn't calculated. Correlations that make electrons heavier are left out."], "values": {"plasma_frequency_eV": 5.57, "rms_fermi_velocity_1e5_m_per_s": 8.29, "resistivity_times_mean_free_path_1e-16_ohm_m2": 14.5, "lowest_plasma_frequency_eV": 5.4, "highest_plasma_frequency_eV": 5.67, "resistivity_times_mean_free_path_along_best_axis_1e-16_ohm_m2": 13.8, "resistivity_times_mean_free_path_along_worst_axis_1e-16_ohm_m2": 15.1}, "structure": {"cell": {"a": 4.438, "b": 4.462, "c": 8.804}, "sites": [["Y", "2q", 0, 0, 0.2561], ["In", "1e", 0, 0.5, 0], ["In", "2t", 0.5, 0.5, 0.262], ["Al", "1b", 0.5, 0, 0], ["Al", "1d", 0.5, 0, 0.5], ["Al", "1g", 0, 0.5, 0.5]], "relaxed_in": "r²SCAN", "starting_structure": "a calculated one from the Alexandria database"}, "ground_state": {"method": "r²SCAN", "program": "dft", "energy_above_hull_meV_per_atom": 61, "magnetic_order": "none"}, "notes_on_the_results": {"notes": ["The plasma frequency is 5.67 eV along a, 5.65 along c and 5.40 along b, with a root mean square of 5.57. On their own k-mesh, these sums have 0.38 states per eV and atom at the Fermi level.", "The resistivity times λ is 13.8 × 10⁻¹⁶ Ω m² along a, 14.6 along c and 15.1 along b, with a harmonic mean of 14.5."]}, "run_times": {"this_property": ["r²SCAN single point with band energies (8 atoms, 280 k-points, bands at 92 k-points): 14 s on 4 vCPUs (AMD EPYC).", "r²SCAN single point with band energies, 4 runs (8 atoms, 280 k-points): from 10 s (bands at 512 k-points) to 12 s (bands at 320 k-points) on 16 vCPUs (AMD EPYC), summing to 46 s.", "BoltzTraP2, band interpolation and Boltzmann transport, 3 runs (8 atoms): from 12 s (4 bands, 92 irreducible k-points) to 19 s (5 bands, 216 irreducible k-points) on 4 vCPUs (Intel Xeon), summing to 44 s.", "Together these used 16 vCPU-minutes."]}}